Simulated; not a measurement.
{"formula": "CeSe2Br2", "space_group": "P-1", "property": "Bader charges", "method": {"name": "r²SCAN+rVV10, with Bader's analysis of the density", "program": "our DFT code", "known_error": "In our tests on over 100 crystals, our DFT code's and VASP's mean charges of an element differed by 0.01 e in the median, and by about 0.3 e at most, in perchlorates, where our DFT code's match a calculation with all the electrons."}, "notes": ["A Bader charge is not an oxidation state: in a salt it's usually smaller, and in an alloy it also counts how the atoms share the space.", "Our own script averages the atoms' charges, and gives any maximum of the density on a bond between two like atoms of a non-metal or metalloid to those atoms.", "The remaining notes are on the crystal's structure and ground state.", "r²SCAN leaves the 4f electron of trivalent Ce at the Fermi level, which can make an insulator a metal. A partly filled 4f shell has several states in r²SCAN, and a calculation can end in one that is up to 0.1 eV per atom above the lowest."], "caution": "The crystal's structure or ground state is in some doubt; see the notes after the results.", "values": {"mean_charges_e": {"Ce": 1.9, "Se": -0.35, "Br": -0.6}, "mean_basin_volumes_Å3": {"Ce": 18.7, "Se": 31.8, "Br": 36.4}}, "structure": {"cell": {"a": 7.153, "b": 7.531, "c": 7.468, "alpha": 65.73, "beta": 67.12, "gamma": 61.74}, "sites": [["Ce", "2i", 0.1468, 0.2022, 0.0023], ["Se", "2i", 0.0701, 0.5929, 0.6708], ["Se", "2i", 0.2473, 0.464, 0.1258], ["Br", "2i", 0.1872, 0.9798, 0.7454], ["Br", "2i", 0.4108, 0.8314, 0.2552]], "relaxed_in": "r²SCAN+rVV10", "starting_structure": "a calculated one from the Alexandria database"}, "ground_state": {"method": "r²SCAN+rVV10", "program": "our DFT code", "energy_above_hull_meV_per_atom": 66, "magnetic_order": "none"}, "notes_on_the_results": {"notes": ["The remaining notes are on the crystal's structure and ground state.", "At its size, the gap in r²SCAN+rVV10 is typically 20 to 40% too narrow, by our tests, and can be under half the real one.", "Its Ce comes out tetravalent, with no moment, which is doubtful in a compound without N, O, F or Cl: in our tests Ce was trivalent in all 30 such compounds that had a gap and a measured structure, though most of their formulas ask for that. So the real crystal, if it exists, may have moments on Ce, and then a narrower gap or none, whatever the method's usual error."]}, "run_times": {"this_property": ["Our DFT code, r²SCAN+rVV10 single point with Bader charges (10 atoms, 150 k-points): 42 s on 16 vCPUs (Intel Xeon)."]}}